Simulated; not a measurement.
{"formula": "AgCuIn2Se4", "space_group": "I-42m", "property": "surface energy and work function", "of": {"face": "(1 0 1)", "termination": "half a plane of Cu, with Se at 0.61 Å beneath it as cut"}, "method": {"name": "r²SCAN+rVV10 on a slab", "program": "dft", "known_error": "In our r²SCAN tests, work functions were 0.2 eV too low on average and up to 0.7 (37 faces of 16 crystals), and five elements' mean surface energies within 21% of measurement; compounds' are untested."}, "notes": ["The surface stress is rough: in our test on one face of a metal, it went from 0.8 to 1.9 N/m with the mesh and the thickness.", "The cut leaves half of one plane on each side, and a face that ends in a whole plane can have very different values.", "The cut breaks 5.1 Cu–Se (2.40 Å) and 5.1 In–Se (2.61 Å) bonds per nm², for the two new faces together.", "The slab is bare and stoichiometric. A learned potential (PET-OMat) chose its cut and starting positions, from which r²SCAN+rVV10 relaxed it. A reconstruction may have been missed, and no other thickness was tried.", "The remaining notes are on the crystal's structure and ground state.", "r²SCAN+rVV10 puts Cu's and Ag's filled d levels too high, so such a compound's gap is typically 0.6 to 1.1 eV too narrow, and can close."], "caution": "Some of these results are doubtful; see the notes after them.", "structure": {"cell": {"a": 5.921, "c": 11.774}, "sites": [["Ag", "2a", 0, 0, 0], ["Cu", "2b", 0, 0, 0.5], ["In", "4d", 0, 0.5, 0.25], ["Se", "8i", 0.2338, 0.2338, 0.3825]], "relaxed_in": "r²SCAN+rVV10", "starting_structure": "a calculated one from the Alexandria database", "slab": {"atoms": 48, "thickness_A": 15.9, "surface_cell": {"a": 5.92, "b": 13.18, "gamma": 90.0}}}, "values": {"surface_energy_J_per_m2": 0.69, "work_function_eV": null, "tensile_surface_stress_averaged_over_directions_N_per_m": 0.6, "outer_atoms_move_out_from_slab_middle_A": {"Cu": -1.1}}, "ground_state": {"method": "r²SCAN+rVV10", "program": "dft", "energy_above_hull_meV_per_atom": 6, "magnetic_order": "none"}, "notes_on_the_results": {"notes": ["The crystal has next to no gap, but the slab has one of 0.71 eV, and its Fermi level is taken at the middle of that. So its levels are unreliable, and aren't given as values.", "Relaxing moves Cu atoms by up to 1.2 Å, so the values are of a face that has rearranged, and may no longer end as it was cut.", "Another cut of this face gives 0.77 J/m², as the mean of its two sides.", "Another cut of this face gives 0.69 J/m²."]}, "run_times": {"this_property": ["The learned potential PET-OMat, first guess at the structure, which DFT may not use (8 atoms): 9 s on 4 vCPUs (Intel Xeon).", "The learned potential PET-OMat, screening and relaxations of candidate slabs, 3 runs (at most 112 atoms): from 41 s (1 face) to 5.0 min (13 faces) on 16 vCPUs (AMD EPYC), summing to 6.5 min.", "r²SCAN+rVV10 relaxation in a fixed cell, 5 runs (cell with vacuum): from 1.9 min (40 atoms, 21 k-points, 6 steps) to 3.8 min (48 atoms, 28 k-points, 6 steps) on 16 vCPUs (AMD EPYC), summing to 13 min.", "r²SCAN+rVV10 single point, 9 runs: from 70 s (8 atoms, 1,280 k-points) to 2.8 min (48 atoms, 50 k-points, cell with vacuum) on 16 vCPUs, summing to 16 min.", "r²SCAN+rVV10 single point with band energies, 4 runs (cell with vacuum): from 2.6 min (48 atoms, 50 k-points, bands at 18 k-points) to 6.0 min (48 atoms, 50 k-points, bands at 22 k-points) on 16 vCPUs (AMD EPYC), summing to 15 min.", "Together these used 13 vCPU-hours.", "These runs were for 5 cuts of its faces together."]}}